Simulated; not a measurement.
{"formula": "Tl3NpO6", "space_group": "Fm-3m", "property": "band gap", "method": {"name": "HSE06, without phonons or spin–orbit coupling, but for the values that name the coupling", "program": "dft", "known_error": "In our three tests on gaps that end in an empty f level, HSE06 without spin–orbit coupling lay 0 to 1.1 eV above the measured optical gap."}, "notes": ["The change that spin–orbit coupling makes to the gap is from HSE06 made self-consistent with it.", "The remaining notes are on the crystal's structure and ground state.", "The ground state's two gaps alone don't show whether spin–orbit coupling has inverted the bands."], "structure": {"cell": {"a": 8.581}, "sites": [["Tl", "4a", 0, 0, 0], ["Tl", "8c", 0.25, 0.25, 0.25], ["Np", "4b", 0.5, 0.5, 0.5], ["O", "24e", 0.2653, 0, 0]], "relaxed_in": "r²SCAN", "starting_structure": "a calculated one from the Alexandria database"}, "values": {"band_gap_eV": 1.53, "gap_type": "indirect", "valence_top_at": "X", "conduction_bottom_at": "L", "least_direct_gap_eV": 1.66, "least_direct_gap_at": "X", "band_gap_with_spin_orbit_eV": 1.39, "gap_type_with_spin_orbit": "direct, or nearly so", "least_direct_gap_with_spin_orbit_eV": 1.39}, "ground_state": {"method": "r²SCAN", "program": "dft", "energy_above_hull_meV_per_atom": 102, "band_gap_eV": 0.37, "band_gap_with_spin_orbit_eV": 0.21, "magnetic_order": "none"}, "run_times": {"this_property": ["HSE06 single point with band energies (10 atoms, 5×5×5 k-mesh, bands at 3 k-points): 66 s on 16 vCPUs (Intel Xeon).", "HSE06+SOC single point with band energies (10 atoms, 5×5×5 k-mesh, bands at 2 k-points): 2.8 min on 16 vCPUs (Intel Xeon).", "Together these used 63 vCPU-minutes."]}}